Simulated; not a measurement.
{"formula": "Li2TlSbCl6", "space_group": "R-3", "property": "Bader charges", "method": {"name": "r²SCAN+rVV10, with Bader's analysis of the density", "program": "our DFT code", "known_error": "In our tests on over 100 crystals, our DFT code's and VASP's mean charges of an element differed by 0.01 e in the median, and by about 0.3 e at most, in perchlorates, where our DFT code's match a calculation with all the electrons."}, "notes": ["A Bader charge is not an oxidation state: in a salt it's usually smaller, and in an alloy it also counts how the atoms share the space.", "Our own script averages the atoms' charges, and gives any maximum of the density on a bond between two like atoms of a non-metal or metalloid to those atoms.", "The values leave out spin–orbit coupling.", "The remaining notes are on the crystal's structure and ground state.", "Without spin–orbit coupling, the gap in r²SCAN+rVV10 of a halide of Tl or Pb is typically about 10% too narrow.", "With spin–orbit coupling a gap in r²SCAN+rVV10 is usually too narrow, so it needn't be nearer the real one than the gap without."], "values": {"mean_charges_e": {"Li": 0.91, "Tl": 0.79, "Sb": 1.7, "Cl": -0.72}, "mean_basin_volumes_Å3": {"Li": 3.7, "Tl": 33.0, "Sb": 18.3, "Cl": 31.7}}, "structure": {"cell": {"a": 6.507, "c": 22.687}, "sites": [["Li", "6c", 0, 0, 0.1705], ["Tl", "3a", 0, 0, 0], ["Sb", "3b", 0, 0, 0.5], ["Cl", "18f", -0.0021, 0.3413, 0.5637]], "relaxed_in": "r²SCAN+rVV10", "starting_structure": "a calculated one from the Alexandria database"}, "ground_state": {"method": "r²SCAN+rVV10", "program": "our DFT code", "energy_above_hull_meV_per_atom": 50, "magnetic_order": "none"}, "notes_on_the_results": {"notes": ["The basins leave out 10% of the cell, where the density is under 0.001 electrons per bohr³."]}, "run_times": {"this_property": ["Our DFT code, r²SCAN+rVV10 single point with Bader charges (10 atoms, 196 k-points): 10 s on 16 vCPUs (Intel Xeon)."]}}